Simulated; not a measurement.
{"formula": "TeCl4", "space_group": "C2/c", "property": "relaxed structure and ground state", "method": {"name": "r²SCAN-L", "program": "VASP 6.6.1", "in_general": "The crystal is relaxed with density functional theory in VASP, a plane-wave PAW code, using r²SCAN-L, a meta-GGA functional that takes the density's Laplacian in place of the orbitals' kinetic energy, with spin. DFT starts from a learned potential's guess (PET-MAD or PET-OMat) where that lies near the starting structure, and from the starting structure too where the guess goes far. A few collinear magnetic orders are tried wherever a moment survives, and the relaxation keeps the starting symmetry unless such an order lowers it. All this is at 0 K, for perfectly ordered crystals, without zero-point energy, spin–orbit coupling, a Hubbard U or long-range dispersion forces. VASP gives the energies, forces and stresses, and our own optimiser moves the atoms and the cell, with the stress corrected for the finite cutoff. With moments it converges badly in VASP at these settings. In our tests on 16 small magnets a tenth of its runs failed, and only four crystals had a result after four or more hours on 16 CPUs. Four elements that it doesn't take here converged in it to energies that seem too low by over 0.1 eV per atom, and a compound could do the same.", "caveats": ["In our tests this functional took one or more elements, which it isn't run on, to energies that seem too low by over 0.1 eV per atom. A compound could do the same."]}, "structure": {"cell": {"a": 17.109, "b": 10.595, "c": 15.326, "beta": 116.81}, "sites": [["Te", "8f", 0.0012, 0.2326, 0.3908], ["Te", "8f", 0.1415, 0.4784, 0.8198], ["Cl", "8f", 0.0002, 0.4915, 0.8781], ["Cl", "8f", 0.0002, 0.0116, 0.3771], ["Cl", "8f", 0.1103, 0.2414, 0.0605], ["Cl", "8f", 0.1159, 0.2401, 0.5498], ["Cl", "8f", 0.1316, 0.2462, 0.316], ["Cl", "8f", 0.1321, 0.2566, 0.8118], ["Cl", "8f", 0.2435, 0.4919, 0.7571], ["Cl", "8f", 0.2451, 0.4829, 0.9852]], "relaxed_in": "r²SCAN-L", "starting_structure": "a measured one from the Crystallography Open Database", "before_relaxation": {"space_group": "C2/c", "cell": {"a": 17.076, "b": 10.404, "c": 15.252, "beta": 116.82}, "sites": [["Te", "8f", 0.0026, 0.233, 0.3911], ["Te", "8f", 0.1421, 0.4726, 0.819], ["Cl", "8f", 0.0004, 0.4872, 0.8784], ["Cl", "8f", 0.0009, 0.0115, 0.3774], ["Cl", "8f", 0.1064, 0.2408, 0.0585], ["Cl", "8f", 0.1166, 0.2384, 0.5472], ["Cl", "8f", 0.1334, 0.2482, 0.3156], ["Cl", "8f", 0.1339, 0.2503, 0.8107], ["Cl", "8f", 0.2426, 0.4855, 0.7566], ["Cl", "8f", 0.2451, 0.4745, 0.9826]]}}, "values": {"volume_Å3_per_atom": 30.99, "density_g_per_cm3": 2.89, "formation_energy_eV_per_atom": -0.703, "band_gap_eV": 3.1, "least_direct_gap_eV": 3.16, "magnetic_order": "none"}, "measured": ["Measured at an unlisted temperature: a = 17.076 Å, b = 10.404 Å, c = 15.252 Å and β = 116.82° (Buss and Krebs, Inorganic Chemistry 10, 2795, 1971; COD 4344202). The relaxed volume is 2.5% larger. In the measured cell, the relaxed fractional coordinates put every atom within 0.10 Å of its measured place."], "notes_on_the_results": {"notes": ["Relaxed TeCl₄: space group C2/c, 40 atoms in the primitive cell, 30.99 Å³ per atom, 2.89 g/cm³", "Neighbours: Te1 and Te2 have 6 Cl (3 at 2.34 to 2.36 and 3 at 2.91 to 2.96 Å) [TeCl₃ trigonal pyramid]. Cl1 and Cl5 have 3 Te at 2.91 to 2.96 Å. Cl2, Cl3, Cl4, Cl6, Cl7 and Cl8 have 1 Te at 2.34 to 2.36 Å.", "The strongest bonds, judged by their lengths, form separate Te₄Cl₁₆ groups, and the shortest contact between those is Cl–Cl at 3.69 Å.", "Formation energy: −0.703 eV per atom, from trigonal Te (space group P3_121) and Cl₂ molecules.", "Magnetism: no moments survive from a start with parallel spins.", "Band gap (r²SCAN-L): 3.10 eV, indirect, from a point near k = (0.69, 0, −0.4) to the zone-boundary point k = (0.5, 0.5, 0). The least direct gap is 3.16 eV, at the zone-boundary point k = (0.5, 0.5, 0). Here k is in the reciprocal axes of the conventional cell."]}, "run_times": {"this_calculation": ["The learned potential PET-MAD, first guess at the structure, which DFT may not use (40 atoms): 17 s on 4 vCPUs (AMD EPYC).", "VASP, r²SCAN-L single point (40 atoms, 9 k-points, spin-polarised, light settings): 8.3 min on 16 vCPUs (AMD EPYC).", "The learned potential PET-OMat, finite-difference Hessian to precondition DFT's relaxation, 2 runs (40 atoms): 15 to 17 s each on 4 vCPUs (AMD EPYC).", "VASP, r²SCAN-L relaxation (40 atoms, 9 k-points, 6 steps): 55 min on 16 vCPUs (AMD EPYC).", "VASP, r²SCAN-L relaxation (40 atoms, 18 k-points, 3 steps): 15 min on 32 vCPUs (AMD EPYC).", "VASP, r²SCAN-L single point with band energies (40 atoms, 15 k-points, bands at 75 k-points): 19 min on 32 vCPUs (AMD EPYC).", "Together these used 35 vCPU-hours."]}}